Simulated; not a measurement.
{"series": "Exchange of hydroxide, oxide or water for L, with a charge of 0, to give Ti(IV) with 2 × L, at a net charge of 0", "what_changes": "the ligand L", "about": "These values are gathered from the members' own records, and the series may have further members that aren't given here. A pair of members is compared in the methods that have both. The methods disagree on it if two put it in opposite orders, each by more than any stated margin, and it's otherwise too close to tell if one is within that margin. Signs are counted likewise. A percentage is null where the mean size is within the margin. Agreement between methods doesn't show that they're right.", "quantities": [{"quantity": "log₁₀ K of exchange, with 12 outer waters", "methods_and_checks": ["Single points in def2-TZVPD and SMD water, with any CCSD(T) in a local approximation (DLPNO) and near its basis limit, on B3LYP-D4's structures and vibrations of the lowest forms that a learned potential proposed, at 25 °C. Any CCSD(T) has ωB97M-V's outer waters. All methods share their arrangements, which scatter by about 6 kJ/mol a solute, so small differences between members may be chance. We found too few measured constants of this sort to check it. As a rough guide, this is the check of our binding constants. Against 553 binding constants that were measured, or follow from measured constants, ωB97M-V's values with 12 outer waters were 2.5 powers of ten off on average (50% of their mean size), with a mean error of +1.8.", {"for": ["acetate, as C₂H₄O₂", "fluoride, as HF", "glycinate, as C₂H₅NO₂", "oxalate, as C₂H₂O₄"], "about": "The local approximation can err more for a metal's oxo ions than for other species. On seven such reactions it was within 0.04 eV of canonical CCSD(T) for four, and off by 1.0, 2.2 and 2.3 powers of ten for the rest, the last being for HMnO₄'s pKa with no outer waters, which it puts at −2.0 against the canonical −4.3 (about 50% off)."}], "members": [{"member": "acetate, as C₂H₄O₂", "note": "[Ti(C₂H₃O₂)(OH)₃(H₂O)] + C₂H₄O₂ ⇌ [TiO(C₂H₃O₂)₂(H₂O)₂] + H₂O.", "ωB97M-V": 3.5, "PBE0-D3(BJ)": 1.0, "r²SCAN-D4": 1.6}, {"member": "acetylacetonate, as C₅H₈O₂", "note": "[Ti(C₅H₇O₂)(OH)₃(H₂O)] + C₅H₈O₂ ⇌ [TiO(C₅H₇O₂)₂(H₂O)] + 2 H₂O.", "ωB97M-V": 4.0, "PBE0-D3(BJ)": 5.7, "r²SCAN-D4": 5.0}, {"member": "catecholate, as C₆H₆O₂", "note": "[Ti(C₆H₄O₂)(OH)₂(H₂O)₂] + C₆H₆O₂ ⇌ [Ti(C₆H₄O₂)₂(H₂O)₂] + 2 H₂O.", "ωB97M-V": 5.2, "PBE0-D3(BJ)": 7.4, "r²SCAN-D4": 6.9}, {"member": "fluoride, as HF", "note": "[TiF(OH)₃(H₂O)₂] + HF ⇌ [TiF₂(OH)₂(H₂O)₂] + H₂O.", "ωB97M-V": 8.5, "PBE0-D3(BJ)": 7.0, "r²SCAN-D4": 6.2, "CCSD(T)": 8.1}, {"member": "glycinate, as C₂H₅NO₂", "note": "[Ti(C₂H₄NO₂)(OH)₃(H₂O)] + C₂H₅NO₂ ⇌ [Ti(C₂H₄NO₂)₂(OH)₂] + 2 H₂O.", "ωB97M-V": -2.2, "PBE0-D3(BJ)": -1.1, "r²SCAN-D4": -3.2, "CCSD(T)": -0.6}, {"member": "malonate, as C₃H₄O₄", "note": "[TiO(C₃H₂O₄)(H₂O)₃] + C₃H₄O₄ ⇌ [Ti(C₃H₃O₄)₂(OH)₂(H₂O)] + H₂O.", "ωB97M-V": 0.3, "PBE0-D3(BJ)": 0.2, "r²SCAN-D4": 1.5}, {"member": "oxalate, as C₂H₂O₄", "note": "[Ti(C₂O₄)(OH)₂(H₂O)₂] + C₂H₂O₄ ⇌ [Ti(C₂O₄)₂(H₂O)₃] + H₂O.", "ωB97M-V": 1.8, "PBE0-D3(BJ)": 2.2, "r²SCAN-D4": 3.6, "CCSD(T)": 4.9}, {"member": "phosphate, as H₃PO₄", "note": "[TiO(HPO₄)(H₂O)₄] + H₃PO₄ ⇌ [TiO(H₂PO₄)₂(H₂O)₃] + H₂O.", "ωB97M-V": 5.2, "PBE0-D3(BJ)": 2.7, "r²SCAN-D4": 2.0}, {"member": "silicate, as H₄SiO₄", "note": "[Ti(H₃SiO₄)(OH)₃(H₂O)₂] + H₄SiO₄ ⇌ [TiO(H₃SiO₄)₂(H₂O)₂] + 2 H₂O.", "ωB97M-V": 5.3, "PBE0-D3(BJ)": 6.8, "r²SCAN-D4": 4.3}]}, {"quantity": "log₁₀ K of exchange, with no outer waters", "methods_and_checks": ["Single points in def2-TZVPD and SMD water, with any CCSD(T) in a local approximation (DLPNO) and near its basis limit, on B3LYP-D4's structures and vibrations of the lowest forms that a learned potential proposed, at 25 °C. Each species' form was chosen by ωB97M-V, allowing for outer waters, and so needn't be its lowest without them, or in another method. We found too few measured constants of this sort to check it. As a rough guide, this is the check of our binding constants. Against 553 binding constants that were measured, or follow from measured constants, ωB97M-V's values with no outer waters were 9.3 powers of ten off on average (185% of their mean size), with a mean error of +9.3.", {"for": ["acetate, as C₂H₄O₂", "fluoride, as HF", "glycinate, as C₂H₅NO₂", "oxalate, as C₂H₂O₄"], "about": "The local approximation can err more for a metal's oxo ions than for other species. On seven such reactions it was within 0.04 eV of canonical CCSD(T) for four, and off by 1.0, 2.2 and 2.3 powers of ten for the rest, the last being for HMnO₄'s pKa with no outer waters, which it puts at −2.0 against the canonical −4.3 (about 50% off)."}]}, {"quantity": "the product's shortest bond from the centre to that ligand, in Å", "methods_and_checks": ["B3LYP-D4 in C-PCM water, with no outer waters. Each species' form was chosen by ωB97M-V, allowing for outer waters, and so needn't be its lowest without them, or in another method."], "members": [{"member": "acetate, as C₂H₄O₂", "note": "In [TiO(C₂H₃O₂)₂(H₂O)₂].", "B3LYP-D4": 2.127}, {"member": "acetylacetonate, as C₅H₈O₂", "note": "In [TiO(C₅H₇O₂)₂(H₂O)].", "B3LYP-D4": 2.005}, {"member": "catecholate, as C₆H₆O₂", "note": "In [Ti(C₆H₄O₂)₂(H₂O)₂].", "B3LYP-D4": 1.893}, {"member": "fluoride, as HF", "note": "In [TiF₂(OH)₂(H₂O)₂].", "B3LYP-D4": 1.856}, {"member": "glycinate, as C₂H₅NO₂", "note": "In [Ti(C₂H₄NO₂)₂(OH)₂].", "B3LYP-D4": 1.962}, {"member": "malonate, as C₃H₄O₄", "note": "In [Ti(C₃H₃O₄)₂(OH)₂(H₂O)].", "B3LYP-D4": 1.941}, {"member": "oxalate, as C₂H₂O₄", "note": "In [Ti(C₂O₄)₂(H₂O)₃].", "B3LYP-D4": 1.907}, {"member": "phosphate, as H₃PO₄", "note": "In [TiO(H₂PO₄)₂(H₂O)₃].", "B3LYP-D4": 1.958}, {"member": "silicate, as H₄SiO₄", "note": "In [TiO(H₃SiO₄)₂(H₂O)₃].", "B3LYP-D4": 1.905}]}]}